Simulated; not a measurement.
{"fragment": "Al(C2H5)(hfac)", "formula": "AlC7H6O2F6", "abbreviations": {"hfac": "hexafluoroacetylacetonate, C5HO2F6"}, "face": "θ-CuAl₂(101)", "about": "Part of a network of reactions for the thermal atomic layer deposition of CuAl2 on itself. The slab was cut from the crystal at rev-vdW-DF2's lattice (a = 6.044, c = 4.870 Å), and is 6.3 Å thick, with its lowest 42% of atoms held and Al and Cu outermost. In rev-vdW-DF2 its surface energy is 20% above that of the lowest face that was tried, (001), at chemical potentials midway between those of the film's equilibria with its two neighbouring solids. In rev-vdW-DF2's tests of this slab with Cl, CO and an adatom, a finer k-mesh than the energies' moved an energy of adsorption by up to 0.03 eV (2.5%), a wider cell (where the site was the same) by 0.01 eV (1.1%), and more held layers by 0.11 eV (10.4%), where the percentages are of those energies' mean size. By rev-vdW-DF2's static energies this ending would take up more Al even at the film's Al-poor limit, so a lone fragment here binds to a face that would probably be partly covered. The film is taken to be this form of the crystal, though it may grow in another, or be amorphous.", "method": "Plane-wave PAW DFT. rev-vdW-DF2 made the structures and vibrations, from starts that learned potentials proposed, and r²SCAN+rVV10, optB88-vdW and RPBE are single points on those structures. optB88-vdW is close kin to rev-vdW-DF2, so their agreement shows little, and RPBE has no dispersion, so it binds large fragments too weakly. A star marks what is adsorbed. Each fragment is alone in its cell on a clean face, where a film that grows is crowded and rough. Energies are electronic, with no zero-point energy unless they say so. The slab is Al64Cu32, with its lowest 40 atoms held, in a cell of 1.88 nm² by 25 Å, with a dipole correction. Its k-mesh is 2×2 shifted for structures and 2×2 shifted for energies, which are extrapolated from a Gaussian smearing of 0.2 eV. Each energy had a search for lower electronic states. rev-vdW-DF2's also tested for a magnet, and the other methods have spin only where it found one. Free molecules and solids were relaxed in rev-vdW-DF2 too, in cells and meshes of their own, and each method has one cutoff for them and the slab. Atoms count as bonded within 1.22 times the sum of their covalent radii plus 0.1 Å, and hollows of different stacking aren't told apart. Wavenumbers are with the slab held still, so by the reduced mass the stretch of a bond to one of its atoms is too low, by up to about half where that atom is much the lighter.", "search": "The learned potential PET-MAD relaxed 112 starts, which were made by docking it at random sites. It then tried 96 changes to the lowest. Another learned potential relaxed 144 more starts. DFT relaxed 4 of the proposed structures.", "known_errors": ["Against 9 binding energies of H, O and small molecules on Ru, Rh and Ir, derived from measurements, the mean absolute error was 0.33 eV (29% of the mean size) in rev-vdW-DF2, 0.49 (43%) in r²SCAN+rVV10, 0.33 (29%) in optB88-vdW and 0.29 (25%) in RPBE. In rev-vdW-DF2, all of them were too strong. RPBE's error is mostly that of NH₃ and two alkanes, which it binds too weakly or not at all. In rev-vdW-DF2, 7 differences between them of over 0.2 eV (0.61 on average) were 25% off, and 100% had the right sign. So rev-vdW-DF2 missed our pass mark (0.2 eV and 25%, with differences under 50% off and 85% right in sign). Trends between faces are barely tested. No measured case had a halogen, a precursor or a large ligand, or was on Mo or a compound.", "In all 26 whole reactions that were checked against tabulated enthalpies (of metal halides, carbonyls and RuO₄), all four methods put the way from the gaseous precursor to the film too far uphill, by a mean 1.6 to 1.9 eV a molecule (47% to 57% of the mean size). Their spread doesn't show this error, and how it's shared among the steps is unknown.", "A random 75 early fragments were searched again, about three times as hard and from another seed. In rev-vdW-DF2 that found a state over 0.1 eV lower (3% of a mean formation energy) in 6 of them, by at most 0.8 eV. The larger ones among them had had about 50 to 65 starts on PET-MAD, where later ones have 112."], "first_starts_that_became_something_else_on_PET-MAD": {"Al(CF2C(O)CHC(CF3)O)(C2H5)* + F*": 15, "Al(CF2C(O)CHC(CF3)O)(C2H5)F*": 5, "Al(CF3C(O)CHC(CF)O)(C2H5)* + 2 F*": 3, "Al(CC(O)CHC(CF3)O)(C2H5)* + 3 F*": 2, "others": 7}, "formation_energy_eV": {"reaction": "Al(solid) + 7 CH4(g) + 2 H2O(g) + 6 HF(g) → Al(C2H5)(hfac)* + 16 H2(g)", "rev-vdW-DF2": 7.51, "r²SCAN+rVV10": 8.17, "optB88-vdW": 6.83, "RPBE": 11.17, "range": "4.34 eV, 52% of their mean size (1.34 eV without RPBE)", "signs": "agree"}, "in_rev-vdW-DF2": {"bonded": "Al to 2 Al and 1 Cu; O to 1 Al (×2); C to 1 Al", "bonds_to_the_slab_Å": {"Al1–Cu(s)": [2.41], "Al1–Al(s)": [2.97, 2.97], "O9–Al(s)": [1.96], "C13–Al(s)": [2.15], "O14–Al(s)": [1.97]}, "own_bonds_Å": {"Al1–C2": 1.96, "C2–C5": 1.54, "Al1–O9": 1.89, "O9–C10": 1.38, "C10–C11": 1.34, "C11–C13": 1.48, "Al1–O14": 1.86, "C13–O14": 1.45, "C13–C15": 1.53, "C15–F16": 1.36, "C15–F17": 1.36, "C15–F18": 1.36, "C10–C19": 1.51, "C19–F20": 1.36, "C19–F21": 1.35, "C19–F22": 1.36}, "bader_charge_e": -1.14, "bader_charges_e": {"Al1": 2.22, "C2": -0.67, "C5": 0.03, "O9": -1.44, "C10": 0.48, "C11": -0.02, "C13": -0.01, "O14": -1.42, "C15": 1.71, "F16": -0.62, "F17": -0.64, "F18": -0.65, "C19": 1.74, "F20": -0.61, "F21": -0.63, "F22": -0.64}, "work_function_eV": {"clean": 4.58, "with_it": 4.72}, "d_band_centre_of_the_bonded_atoms_when_clean_eV": -3.3, "largest_move_of_a_slab_atom_Å": 0.46, "poses_and_their_eV_above_it_on_the_structures_mesh": [["Al to 2 Al and 1 Cu; O to 1 Al (×2); C to 1 Al", 0.0], ["Al to 3 Al; O to 1 Al (×2); C to 1 Cu", 0.1], ["Al to 2 Al and 1 Cu; O to 1 Al (×2); C to 1 Al", 0.12]], "structure_Å": "Al1 0.00 0.00 1.90; C2 0.74 -0.69 3.57; H3 0.44 -1.75 3.68; H4 0.24 -0.15 4.40; C5 2.27 -0.55 3.67; H6 2.58 0.51 3.60; H7 2.65 -0.94 4.63; H8 2.78 -1.09 2.87; O9 -0.25 1.87 1.97; C10 -1.41 2.31 2.57; C11 -2.58 1.65 2.52; H12 -3.41 2.11 3.05; C13 -2.91 0.38 1.83; O14 -1.76 -0.43 1.46; C15 -3.78 -0.43 2.79; F16 -3.16 -0.69 3.97; F17 -4.93 0.24 3.06; F18 -4.13 -1.64 2.28; C19 -1.21 3.53 3.43; F20 -0.39 3.26 4.47; F21 -2.38 4.00 3.93; F22 -0.63 4.55 2.74; Al(s) -1.54 -1.27 -0.30; Cu(s) 0.81 -0.04 -0.37; Al(s) 0.42 2.40 0.21; Al(s) -3.89 0.92 0.00"}, "run_times": ["a search for a fragment's poses with the learned potential PET-MAD (118 atoms): 1,591 s on 16 vCPUs (AMD EPYC).", "relaxations with a learned potential, and not DFT (118 atoms): 40 s on one shared H100.", "rev-vdW-DF2 relaxation of a slab, 5 runs (96 to 118 atoms): 142 to 1,128 s each on 16 vCPUs (AMD EPYC, Intel Xeon).", "rev-vdW-DF2 single point on a slab, with a search for lower electronic states, 3 runs (96 to 118 atoms): 40 to 233 s each on 16 vCPUs (Intel Xeon).", "r²SCAN+rVV10 single point on a slab, with a search for lower electronic states, 2 runs (96 to 118 atoms): 136 to 165 s each on 16 vCPUs (AMD EPYC, Intel Xeon).", "optB88-vdW single point on a slab, with a search for lower electronic states, 2 runs (96 to 118 atoms): 31 to 52 s each on 16 vCPUs (AMD EPYC).", "RPBE single point on a slab, with a search for lower electronic states, 2 runs (96 to 118 atoms): 27 to 54 s each on 16 vCPUs (AMD EPYC).", "rev-vdW-DF2 force constants of an adsorbate by finite differences in the DFT code, 4 runs (118 atoms): 541 to 1,959 s each on 16 vCPUs (AMD EPYC, Intel Xeon)."]}